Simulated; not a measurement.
{"step": "Ta((CH3)3CN)(NH)* → Ta((CH3)3CN)N* + H*", "face": "ε-TaN(10-11)", "about": "Part of a network of reactions for the thermal atomic layer deposition of TaN on itself. The slab was cut from the crystal at rev-vdW-DF2's lattice (a = 5.210, c = 2.913 Å), and is 9.2 Å thick, with its lowest 58% of atoms held and N outermost. In rev-vdW-DF2 it had the lowest surface energy of 12 endings with the film's own formula, of 4 low-index faces that aren't polar, each in its smallest cell. In rev-vdW-DF2's tests of this slab with Cl, CO and an adatom, a finer k-mesh than the energies' moved an energy of adsorption by up to 0.02 eV (0.7%), a wider cell (where the site was the same) by 0.006 eV (0.3%), and more held layers by 0.03 eV (1.1%), where the percentages are of those energies' mean size. Vibrations are taken on a rigid slab, so by the reduced mass the stretch of a bond to one of its N, other than H's, can be a quarter or more too low. The film is taken to be this form of the crystal, though it may grow in another, or be amorphous.", "method": "Plane-wave PAW DFT in our DFT code. rev-vdW-DF2 made the structures and vibrations, from starts that learned potentials proposed, and r²SCAN+rVV10, optB88-vdW and RPBE are single points on those structures. optB88-vdW is close kin to rev-vdW-DF2, so their agreement shows little, and RPBE has no dispersion, so it binds large fragments too weakly. A star marks what is adsorbed. Each fragment is alone in its cell on a clean face, where a film that grows is crowded and rough. Energies are electronic, with no zero-point energy unless they say so. The slab is Ta48N48, with its lowest 56 atoms held, in a cell of 1.12 nm² by 27.5 Å, with a dipole correction. Its k-mesh is 2×2 shifted for structures and 3×3 shifted for energies, which are extrapolated from a Gaussian smearing of 0.2 eV. Each energy had a search for lower electronic states. rev-vdW-DF2's also tested for a magnet, and the other methods have spin only where it found one. Wavenumbers are with the slab held still, so by the reduced mass the stretch of a bond to one of its atoms is too low, by up to about half where that atom is much the lighter. Reactants and products are each at their lowest found, and apart, from runs that aren't among those timed here. Atoms count as bonded within 1.22 times the sum of their covalent radii plus 0.1 Å, and hollows of different stacking aren't told apart.", "search": "The learned potential PET-MAD began 18 scans and 40 guesses with the bonds half made, and refined the lowest, which it also tried at 24 other places. Another learned potential climbed from 32 copies of the lowest tops. DFT tried 2 of the lowest paths, and a lower one may exist. Moves between sites and conformers are taken to be faster than the step. One calculator jumped between all these structures, which is the likely cause of any warning on its trajectory's energy.", "known_errors": ["Against 15 barriers of small molecules on Ru, Rh, Ir and NiAl, derived from measurements (three are those of functionals that match molecular beams, one of them RPBE), the mean absolute error was 0.41 eV (46% of the mean size) in rev-vdW-DF2, 0.50 (55%) in r²SCAN+rVV10, 0.35 (39%) in optB88-vdW and 0.16 (18%) in RPBE. On average rev-vdW-DF2 put the 7 from the gas 0.56 eV (77%) too low, the 5 splittings on the surface 0.29 eV (31%) too low and the 3 recombinations 0.28 eV (22%) too high. In rev-vdW-DF2, 29 differences between them of over 0.2 eV (0.87 on average) were 58% off, and 86% had the right sign. So rev-vdW-DF2 missed our pass mark (0.2 eV and 25%, with differences under 50% off and 85% right in sign). RPBE met it. Trends between faces are barely tested. No measured case had a halogen, a precursor or a large ligand, or was on Mo or a silicide.", "In all 26 whole reactions that were checked against tabulated enthalpies (of metal halides, carbonyls and RuO₄), all four methods put the way from the gaseous precursor to the film too far uphill, by a mean 1.6 to 1.9 eV a molecule (47% to 57% of the mean size). Their spread doesn't show this error, and how it's shared among the steps is unknown.", "A random 162 steps were searched again on PET-MAD alone, about three times as hard and from another seed. In rev-vdW-DF2 its top was over 0.1 eV lower (about 14% of a typical barrier) in 24, and that much higher in 11. Only 10 of the lower ones were converged saddles that lead to the products, and those were at most 0.5 eV lower.", "As a test of the program alone, VASP made r²SCAN+rVV10 single points on the same structures for 1099 steps of smaller fragments without spin. Its barriers differed from our DFT code's by a mean 0.004 eV (0.6% of their mean size), and by at most 0.03."], "outcome": "The top is a saddle that was converged on DFT's forces, with a negative curvature along its mode. DFT relaxations from its two sides gave the structures before and after it. Those could stop at 0.05 eV/Å, so either may be a shelf and no true minimum.", "top_above_the_reactants_eV": {"rev-vdW-DF2": 0.83, "r²SCAN+rVV10": 0.99, "optB88-vdW": 0.99, "RPBE": 1.05, "range": "0.22 eV, 23% of their mean size (0.16 eV without RPBE)"}, "reaction_energy_eV": {"rev-vdW-DF2": -0.77, "r²SCAN+rVV10": -0.71, "optB88-vdW": -0.68, "RPBE": -0.54, "range": "0.23 eV, 34% of their mean size (0.09 eV without RPBE)", "signs": "agree"}, "rates": {"about": "By transition-state theory, at kT/h over the highest in free energy of the top and the two sides, with no tunnelling, diffusion or count of equivalent paths. Where two fragments meet, a constant is per site, and is to be multiplied by both coverages. The adsorbate's atoms vibrate harmonically on a rigid slab, with imaginary modes and those under 50 cm⁻¹ raised to that, which understates the entropy of what is loosely bound.", "°C": [200, 300, 400], "forward": {"rev-vdW-DF2_zero_point_change_to_the_top_eV": -0.17, "rev-vdW-DF2_prefactor_over_the_top_at_300_°C_per_s": "3.3e+12", "log10_rate_constant_per_s": {"rev-vdW-DF2": [5.5, 6.7, 7.6], "r²SCAN+rVV10": [3.8, 5.3, 6.4], "optB88-vdW": [3.8, 5.3, 6.4], "RPBE": [3.1, 4.7, 5.9], "range": [2.4, 2.0, 1.7], "range_without_RPBE": [1.7, 1.4, 1.2]}}, "backward": {"rev-vdW-DF2_zero_point_change_to_the_top_eV": -0.08, "rev-vdW-DF2_prefactor_over_the_top_at_300_°C_per_s": "1.0e+13", "log10_rate_constant_per_s": {"rev-vdW-DF2": [-3.3, -0.4, 1.7], "r²SCAN+rVV10": [-4.3, -1.2, 0.9], "optB88-vdW": [-3.9, -0.9, 1.2], "RPBE": [-3.2, -0.3, 1.8], "range": [1.1, 0.9, 0.9], "range_without_RPBE": [1.0, 0.8, 0.8]}}}, "in_rev-vdW-DF2": {"apart": {"Ta((CH3)3CN)(NH)*": "Ta to 1 N and 4 Ta; N to 1 Ta (×2)", "Ta((CH3)3CN)N*": "Ta to 2 N and 4 Ta; N to 1 Ta; N to 2 Ta", "H*": "H to 2 Ta"}, "along_the_path": {"before": {"eV_against_the_top_on_the_structures_mesh": -0.68, "parting_N16–H17_Å": 1.04, "bonded": "Ta to 2 N and 4 Ta; N to 1 Ta; N to 2 Ta"}, "top": {"eV_against_the_top_on_the_structures_mesh": 0.0, "parting_N16–H17_Å": 1.46, "bonded": "Ta to 2 N and 4 Ta; N to 1 Ta; N to 2 Ta; H to 1 Ta"}, "after": {"eV_against_the_top_on_the_structures_mesh": -0.94, "parting_N16–H17_Å": 2.48, "bonded": "Ta to 2 N and 4 Ta; N to 1 Ta; N to 2 Ta; H to 2 Ta"}}, "at_the_top": {"bonds_to_the_slab_Å": {"Ta1–N(s)": [2.02, 2.05], "Ta1–Ta(s)": [2.74, 3.0, 3.26, 3.3], "N15–Ta(s)": [2.02], "N16–Ta(s)": [2.1, 2.17], "H17–Ta(s)": [2.06]}, "own_bonds_Å": {"C2–C6": 1.53, "Ta1–C7": 2.63, "C6–C7": 1.55, "C6–C11": 1.53, "Ta1–N15": 2.03, "C6–N15": 1.47, "Ta1–N16": 2.11}, "bader_charge_e": -0.61, "bader_charges_e": {"Ta1": 1.91, "C2": 0.03, "C6": 0.38, "C7": -0.08, "C11": 0.01, "N15": -1.33, "N16": -1.38}, "work_function_eV": {"clean": 4.28, "with_it": 3.36}, "d_band_centre_of_the_bonded_atoms_when_clean_eV": 0.92, "largest_move_of_a_slab_atom_Å": 0.21, "wavenumbers_cm-1": "1347i 44 59 87 113 151 159 185 232 242 266 291 331 342 359 385 457 480 501 574 636 753 853 876 880 922 971 992 1004 1144 1166 1189 1194 1303 1341 1364 1415 1421 1429 1437 1453 1462 2754 2812 2925 2932 2990 2998 3004 3020 3026", "structure_Å": "Ta1 0.00 0.00 1.00; C2 2.80 -0.43 3.77; H3 3.80 -0.64 3.39; H4 2.88 -0.07 4.81; H5 2.22 -1.37 3.77; C6 2.12 0.62 2.88; C7 0.68 0.90 3.38; H8 0.16 1.65 2.73; H9 0.63 1.33 4.39; H10 0.09 -0.05 3.44; C11 2.93 1.92 2.88; H12 3.02 2.32 3.91; H13 2.45 2.68 2.24; H14 3.93 1.74 2.48; N15 1.96 0.06 1.53; N16 -1.79 1.06 0.60; H17 -2.81 0.06 0.29; Ta(s) -1.50 0.03 -1.29; Ta(s) 0.52 2.67 -0.87; Ta(s) 0.53 -2.60 -0.89; N(s) 0.56 0.61 -0.88; Ta(s) 2.68 0.03 -0.36; N(s) -0.95 -1.58 0.16; Ta(s) -2.62 2.65 -0.49"}}, "run_times": ["a search for a fragment's poses with the learned potential PET-MAD (113 atoms): 1,247 s on 16 vCPUs (AMD EPYC).", "a search for a step's saddles with the learned potential PET-MAD (113 atoms): 545 s on 16 vCPUs (AMD EPYC).", "rev-vdW-DF2 search for a saddle and its ends in our DFT code, with the learned potential PET-MAD choosing the steps, 2 runs (113 atoms): 981 to 1,025 s each on 16 vCPUs (AMD EPYC).", "rev-vdW-DF2 relaxation of a slab in our DFT code (96 atoms): 72 s on 16 vCPUs (AMD EPYC).", "rev-vdW-DF2 single point on a slab in our DFT code, with a search for lower electronic states, 3 runs (96 to 113 atoms): 88 to 674 s each on 16 vCPUs (AMD EPYC, Intel Xeon).", "r²SCAN+rVV10 single point on a slab in our DFT code, with a search for lower electronic states, 2 runs (96 to 113 atoms): 280 to 359 s each on 16 vCPUs (AMD EPYC).", "optB88-vdW single point on a slab in our DFT code, with a search for lower electronic states, 2 runs (96 to 113 atoms): 127 to 422 s each on 16 vCPUs (Intel Xeon).", "RPBE single point on a slab in our DFT code, with a search for lower electronic states, 2 runs (96 to 113 atoms): 103 to 172 s each on 16 vCPUs (Intel Xeon).", "searches for saddles and their ends with a learned potential, and not DFT (113 atoms): 25 s on one shared H100.", "rev-vdW-DF2 force constants of an adsorbate by finite differences in our DFT code, 3 runs (113 atoms): 882 to 2,111 s each on 16 vCPUs (AMD EPYC, Intel Xeon)."]}